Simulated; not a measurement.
{"formula": "MnP2O7", "space_group": "P-1", "property": "electric field gradients and quadrupole couplings", "method": {"name": "r²SCAN+U (U = 1.7 eV on Mn)", "program": "dft", "known_error": "In our tests on 74 crystals, none a known magnet or with a U, 83 quadrupole couplings lay typically 10% from the measured ones, but small ones can be far off, and in four salts with nearly degenerate d orbitals Fe's Mössbauer splittings were mostly 1.6 to 3 times too large."}, "notes": ["The gradients are for atoms at rest. Vzz is the tensor's principal value of largest size. A coupling is the size of eQVzz/h, for the isotope's tabulated quadrupole moment Q (Stone, IAEA, INDC(NDS)-0833, 2021). A site's number counts its element's sites in the structure's order.", "The gradients are those of the magnetic state, whose order, uneven filling of the orbitals or slight distortion can give a site a gradient or an asymmetry that the structure's symmetry forbids. Where it makes a site's atoms differ, the largest is given. An NQR line leaves out the hyperfine field of that order, which would split it.", "The remaining notes are on the crystal's structure and ground state.", "In our tests on oxides, the gap in r²SCAN with a U missed measured ones by 0.5 eV on average, and was about as often too wide as too narrow.", "r²SCAN+U can choose the wrong magnetic order, or give one to a crystal that really has none."], "caution": "The crystal's structure or ground state is in some doubt; see the notes after the results.", "structure": {"cell": {"a": 4.831, "b": 6.634, "c": 8.208, "alpha": 113.12, "beta": 89.53, "gamma": 90.6}, "sites": [["Mn", "2i", 0.2454, 0.2762, 0.2378], ["P", "2i", 0.2513, 0.3961, 0.6584], ["P", "2i", 0.2667, 0.0572, 0.8237], ["O", "2i", 0.0535, 0.5441, 0.3116], ["O", "2i", 0.0789, 0.8617, 0.7299], ["O", "2i", 0.3491, 0.3254, 0.4688], ["O", "2i", 0.1533, 0.2178, 0.9998], ["O", "2i", 0.2802, 0.1784, 0.6921], ["O", "2i", 0.436, 0.0086, 0.1632], ["O", "2i", 0.4386, 0.5699, 0.7889]], "relaxed_in": "r²SCAN+U (U = 1.7 eV on Mn)", "starting_structure": "a calculated one from the Materials Project"}, "values": {"sites": {"Mn": {"Vzz_1e21_V_per_m2": -0.67, "asymmetry": 0.12, "Vzz_axis": "at 54° to its shortest bond (to O)", "isotope": "55Mn", "quadrupole_coupling_size_MHz": 5.31, "highest_NQR_line_MHz": 1.59}, "P1": {"Vzz_1e21_V_per_m2": 4.36, "asymmetry": 0.09}, "P2": {"Vzz_1e21_V_per_m2": 4.2, "asymmetry": 0.07}, "O1": {"Vzz_1e21_V_per_m2": 10.9, "asymmetry": 0.44, "isotope": "17O", "quadrupole_coupling_size_MHz": 6.75, "highest_NQR_line_MHz": 1.96}, "O2": {"Vzz_1e21_V_per_m2": 11.7, "asymmetry": 0.37, "isotope": "17O", "quadrupole_coupling_size_MHz": 7.26, "highest_NQR_line_MHz": 2.12}, "O3": {"Vzz_1e21_V_per_m2": 12.1, "asymmetry": 0.35, "isotope": "17O", "quadrupole_coupling_size_MHz": 7.5, "highest_NQR_line_MHz": 2.2}, "O4": {"Vzz_1e21_V_per_m2": 11.0, "asymmetry": 0.48, "isotope": "17O", "quadrupole_coupling_size_MHz": 6.78, "highest_NQR_line_MHz": 1.95}, "O5": {"Vzz_1e21_V_per_m2": 14.8, "asymmetry": 0.19, "isotope": "17O", "quadrupole_coupling_size_MHz": 9.18, "highest_NQR_line_MHz": 2.73}, "O6": {"Vzz_1e21_V_per_m2": 11.5, "asymmetry": 0.53, "isotope": "17O", "quadrupole_coupling_size_MHz": 7.09, "highest_NQR_line_MHz": 2.03}, "O7": {"Vzz_1e21_V_per_m2": 11.3, "asymmetry": 0.52, "isotope": "17O", "quadrupole_coupling_size_MHz": 6.98, "highest_NQR_line_MHz": 2.0}}}, "ground_state": {"method": "r²SCAN+U", "program": "dft", "energy_above_hull_meV_per_atom": 9, "magnetic_order": "ferromagnetic", "kind_of_order_is_decided_in_this_method": false}, "notes_on_the_results": {"notes": ["By Löwdin's projections, Mn's d orbitals hold 4.85 electrons, and dxy + dx²−y² − (dxz + dyz)/2 − dz² is 0.00, with z along the axis of Vzz. These counts move charge from anions to cations, so they compare only between sites with like neighbours, and to about 0.03 electron. A positive imbalance makes Vzz more positive, but uneven p orbitals, which aren't counted, often outweigh it.", "The remaining notes are on the crystal's structure and ground state.", "The crystal's relaxation moved far from the starting structure.", "The crystal lies 9 meV per atom above another structure of this formula, one from the Materials Project in space group P-1 too but with its atoms arranged differently.", "The magnetic order is undecided, since the lowest states are too close to rank with confidence.", "The gap depends on the order: in r²SCAN+U and on the same k-points, another state, with opposed spins and no net moment, has a gap that is 0.09 eV wider."]}, "run_times": {"this_property": ["r²SCAN+U single point with electric field gradients (20 atoms, 160 k-points, spin-polarised): 41 s on 16 vCPUs (Intel Xeon).", "r²SCAN+U single point (20 atoms, 160 k-points, spin-polarised): 59 s on 16 vCPUs (Intel Xeon).", "Together these used 27 vCPU-minutes."]}}